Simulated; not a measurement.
{"formula": "MoRh4Ir", "space_group": "Cmmm", "property": "orbital make-up of the electronic states", "method": {"name": "r²SCAN, with Löwdin's projections of the states", "program": "our DFT code", "known_error": "In our tests on 61 crystals, our DFT code and VASP agreed within 0.05 eV on a centre and 1 point on a share nine times in ten, but another choice of orbitals often changes a share by 10 to 60% of itself, and typically moves a centre by 0.1 eV, or by 0.3 for an early metal's d and 0.7 for a metal's p."}, "notes": ["Our DFT code projects the states on free atoms' orbitals, made orthogonal by Löwdin's method, and our own script averages over energy, so counts and shares are approximate.", "A shell's centre is the mean energy of the middle 80% of its filled states, over all its element's atoms, and its marks are the means around their 10% and 90% points. Its count includes its share of the bonds, so a formally empty shell has one too.", "Energies are from the Fermi level, and states are counted down to −12 eV, or −17 for Mo 4d. A shell may have gaps between its marks, so its centre is a mean and needn't be a level. Weight in a distant band can pull a mark far out, and the centre too.", "Densities of states are of both spins, and are converged to about 5%, except beside narrow peaks and in dips. Those at the Fermi level are averaged over about 0.1 eV, so beside a steep edge they take in its tail.", "The rest of the states lies in shells that aren't named, such as most elements' outer s, or in no orbital, as between the atoms. Most metals' empty p shells aren't projected on, so their neighbours' counts and shares take in part of that weight.", "These states are calculated without spin–orbit coupling, which would split Ir 5d."], "values": {"filled_shells": {"Mo 4d": {"electrons_per_atom": 5.0, "centre_eV": -3.59, "lower_mark_eV": -6.1, "upper_mark_eV": -1.0}, "Rh 4d": {"electrons_per_atom": 8.2, "centre_eV": -3.08, "lower_mark_eV": -5.6, "upper_mark_eV": -0.8}, "Ir 5d": {"electrons_per_atom": 7.8, "centre_eV": -3.89, "lower_mark_eV": -6.0, "upper_mark_eV": -1.1}}, "states_at_the_fermi_level_per_eV_per_atom": 0.77, "mean_states_per_eV_per_atom_in_ranges_from_the_fermi_level": {"−1.5 to 0 eV": 1.08, "−0.3 to 0 eV": 0.71, "0 to 0.3 eV": 0.77, "0 to 1.5 eV": 0.99}, "shares_at_the_fermi_level_percent": {"Rh 4d": 64, "Mo 4d": 15, "Ir 5d": 13, "the rest": 8}, "states_at_the_fermi_level_per_eV_per_atom_of_its_element": {"Mo 4d": 0.69, "Rh 4d": 0.74, "Ir 5d": 0.62}}, "structure": {"cell": {"a": 3.835, "b": 11.429, "c": 3.849}, "sites": [["Mo", "2a", 0, 0, 0], ["Rh", "4i", 0, 0.3392, 0], ["Rh", "4j", 0, 0.1642, 0.5], ["Ir", "2c", 0.5, 0, 0.5]], "relaxed_in": "r²SCAN", "starting_structure": "a calculated one from the Alexandria database"}, "ground_state": {"method": "r²SCAN", "program": "our DFT code", "energy_above_hull_meV_per_atom": 7, "magnetic_order": "none"}, "notes_on_the_results": {"notes": ["Within 1.5 eV of the Fermi level the density of states, per eV and atom and averaged over about 0.1 eV, is highest (1.42) at −1.35 eV. Within 1.5 eV of the Fermi level it is lowest (0.66) at −0.30 eV."]}, "run_times": {"this_property": ["Our DFT code, r²SCAN single point with density of states (6 atoms, 900 k-points, 5,508-point k-mesh for the density of states): 24 s on 16 vCPUs (AMD EPYC)."]}}